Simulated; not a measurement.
{"property": "core-level binding energies and their shifts (XPS)", "surface": "Si₀.₅Ge₀.₅(100)-(2×1), with one H on each dimer atom", "species": "The face's own top atoms, with nothing added.", "structure_from": "r²SCAN+rVV10 in our DFT code relaxed it.", "series": ["Core levels of H-ended (100) faces, changing the semiconductor", "Core levels of Si₀.₅Ge₀.₅(100), changing how the surface is ended"], "slab": "The slab was cut from the bulk crystal, with 7 atomic layers and an H-capped back. The lowest 2 layers and their H are held. Here its cell has 28 Si, 28 Ge and 24 H in all, on 1.22 nm². The alloy is one random arrangement, with each layer half Ge and every dimer Si–Ge, whereas Ge gathers at a real face.", "definition": "A binding energy is the energy that takes one electron out of that atom's core shell, with the other electrons relaxed and the nuclei held, as in the main line of an X-ray photoelectron spectrum (XPS). It counts from the clean face's vacuum level, with the substrate's own lines held where they are on the clean face, as spectra are aligned in practice. A measured spectrum counts from the sample's Fermi level, and so lies several eV lower, so it's the distances between the lines here, the substrate's included, that compare with one. A shift is this line less the other, so that a positive one is a higher binding energy. Its initial-state part is the change in the depth of the shell's Kohn–Sham level without a hole, and its final-state part is the rest, which is negative where the hole is better screened. Satellites, multiplets and vibrations are left out.", "method": "Plane-wave PAW DFT in VASP 6.6.1, in r²SCAN, HSE06 and PBEsol, all on that one structure, with a cutoff of 450 eV, real-space projectors, Gaussian smearing of 0.05 eV, a shifted 2×2 mesh, and the Coulomb kernel cut off across the vacuum. The PAW files are Si_GW, Ge_d and H. Each energy is the difference of two self-consistent total energies, with and without the hole (ΔSCF). The hole is spherical and has no spin, and the rest of the core is frozen. The runs have no spin. The electron leaves the slab. Our own classical correction turns the thin slab, with a hole in every cell, into a thick solid with one hole. It treats the hole as a charge in a layered dielectric (after Komsa and Pasquarello, Phys. Rev. Lett. 110, 095505, 2013), whose permittivity is the slab's own answer to a field in r²SCAN. With a hole the bands' fillings are held, with few or no empty bands, so VASP's warnings of too few bands and of their order are expected. The energy is minimised until a step gains under 3 meV, or for at most 16 steps (twice, if those still gain over 30), in PBEsol from the ground state's orbitals, and then in each other functional from the last one's. That aims at the state which grows out of the ground state, though where the hole pulls an empty level down, electrons can drift into it. Ge's 3d shell is in the valence, so a hole in its 3p shell stands in for one in 3d. HSE06 took one point of that mesh, plus r²SCAN's change from there to the whole mesh. Charges are Bader's, from critic2, and count the hole's own. They're only a rough guide to a shift, since a hole makes its atom's basin swell, and the border between two atoms of one element moves easily. A bond here is a distance within about 0.4 Å of the sum of two covalent radii.", "scale": "The calculation gives only differences, so each functional is made to match one measured line of each element, which no shift depends on: Ge 3d5/2 at 36.85 eV in GeH4 gas (our estimate from the unresolved doublet's 36.9 eV in Perry and Jolly, 1973, on a later calibration); Si 2p3/2 at 107.1 eV in SiH4 gas (our estimate from the 107.3 eV that Ozaki et al., 2016 give for Si 2p, which we take for the doublet's centre).", "known_errors": "Our lab check was on bare and ended faces of Si, Ge, diamond and SiC, small organic molecules on Si and Ge, and bare III–V faces. r²SCAN missed 31 measured shifts between two lines of one element in one sample by 0.12 eV on average, or 25% of their mean size (HSE06 by 0.12 eV and PBEsol by 0.14 eV), and by 0.6 at most, and had the right sign in 24 of the 25 of 0.2 eV or more. It missed 6 distances between lines of unlike elements by 0.17 eV on average, or 0.06% (HSE06 by 0.16 eV and PBEsol by 0.24 eV), and by 0.3 at most. In a change of those from one species or surface to another it missed by 0.23 eV, or 25% of the changes' mean size. That met our own marks. On the molecules by which we chose the PAW files, r²SCAN's shifts differed on average from those of all-electron PySCF, whose whole core relaxes, by 0.04 eV for Ge (1%; 5 molecules; 0.10 eV in the final-state part alone) and 0.18 eV for Si (7%; 6 molecules; 0.11 eV in the final-state part alone). In tests on a few insulators and semiconductors, a line moved by 0.03 eV on average and 0.16 at most with the holes twice as far apart, at the same coverage (21 holes, in PBEsol); by 0.03 eV on average and 0.10 at most with a thicker slab (9 holes, in PBEsol); by 0.01 eV on average and 0.08 at most with a finer k-mesh (15 holes, in PBEsol); by 0.03 eV on average and 0.13 at most with a cutoff of 600 eV and exact projectors (9 holes, in r²SCAN). Between our thin slabs of one compound, the distance of the substrate's own lines from each other varies by up to about 0.4 eV (0.7 in SrTiO₃). A line also depends on its structure: bonds 0.02 Å shorter moved one molecule's Hf 4f by 0.22 eV.", "substrate": {"about": "Its own lines are of a hole on one atom near the clean slab's middle, which is only 4 Å under its outermost atoms, moved by their initial-state shifts to the mean of that element's atoms there.", "binding_energy_eV": {"Si 2p3/2": {"r²SCAN": 103.95, "HSE06": 104.0, "PBEsol": 104.08}, "Ge 3d5/2": {"r²SCAN": 33.63, "HSE06": 33.68, "PBEsol": 33.69}}, "standard_deviation_of_those_atoms'_levels_in_r²SCAN_eV": {"Si": 0.18, "Ge": 0.12}, "electronic_permittivity_in_the_slab's_middle_in_r²SCAN": 12.3}, "lines": [{"line": "Ge 3d5/2", "atom": "Ge1", "which_is": "Ge bonded to H, 2 Ge and Si", "atoms_like_it_with_itself": 1, "bond_lengths_ang": {"H": [1.54], "Ge": [2.44, 2.45], "Si": [2.45]}, "height_over_the_clean_face's_outermost_heavy_atom_ang": 0.0, "binding_energy_eV": {"r²SCAN": 33.85, "HSE06": 33.91, "PBEsol": 33.88}, "shifts": [{"from": "the substrate's own line", "eV": {"r²SCAN": 0.22, "HSE06": 0.22, "PBEsol": 0.2}, "initial-state_part_in_r²SCAN_eV": 0.03, "final-state_part_in_r²SCAN_eV": 0.19}], "in_r²SCAN": {"bader_charge_without_and_with_the_hole_e": [0.21, -0.18], "correction_for_the_hole's_images_already_included_eV": 2.25}}, {"line": "Si 2p3/2", "atom": "Si2", "which_is": "Si bonded to H and 3 Ge", "atoms_like_it_with_itself": 1, "bond_lengths_ang": {"H": [1.49], "Ge": [2.38, 2.39, 2.44]}, "height_over_the_clean_face's_outermost_heavy_atom_ang": 0.0, "binding_energy_eV": {"r²SCAN": 104.17, "HSE06": 104.2, "PBEsol": 104.25}, "shifts": [{"from": "the substrate's own line", "eV": {"r²SCAN": 0.21, "HSE06": 0.2, "PBEsol": 0.17}, "initial-state_part_in_r²SCAN_eV": 0.01, "final-state_part_in_r²SCAN_eV": 0.2}], "in_r²SCAN": {"bader_charge_without_and_with_the_hole_e": [0.93, -0.06], "correction_for_the_hole's_images_already_included_eV": 2.24}}, {"line": "Ge 3d5/2", "atom": "Ge3", "which_is": "Ge bonded to H, 2 Si and Ge", "atoms_like_it_with_itself": 2, "bond_lengths_ang": {"H": [1.54], "Si": [2.4, 2.46], "Ge": [2.44]}, "height_over_the_clean_face's_outermost_heavy_atom_ang": 0.0, "binding_energy_eV": {"r²SCAN": 33.84, "HSE06": 33.9, "PBEsol": 33.88}, "shifts": [{"from": "the substrate's own line", "eV": {"r²SCAN": 0.21, "HSE06": 0.21, "PBEsol": 0.19}, "initial-state_part_in_r²SCAN_eV": 0.0, "final-state_part_in_r²SCAN_eV": 0.21}], "in_r²SCAN": {"bader_charge_without_and_with_the_hole_e": [0.11, -0.39], "correction_for_the_hole's_images_already_included_eV": 2.25}}, {"line": "Ge 3d5/2", "atom": "Ge4", "which_is": "Ge bonded to H and 3 Si", "atoms_like_it_with_itself": 1, "bond_lengths_ang": {"H": [1.54], "Si": [2.4, 2.41, 2.44]}, "height_over_the_clean_face's_outermost_heavy_atom_ang": 0.0, "binding_energy_eV": {"r²SCAN": 33.86, "HSE06": 33.91, "PBEsol": 33.88}, "shifts": [{"from": "the substrate's own line", "eV": {"r²SCAN": 0.22, "HSE06": 0.22, "PBEsol": 0.2}, "initial-state_part_in_r²SCAN_eV": -0.03, "final-state_part_in_r²SCAN_eV": 0.25}], "in_r²SCAN": {"bader_charge_without_and_with_the_hole_e": [0.02, -0.6], "correction_for_the_hole's_images_already_included_eV": 2.25}}, {"line": "Si 2p3/2", "atom": "Si5", "which_is": "Si bonded to H, Si and 2 Ge", "atoms_like_it_with_itself": 2, "bond_lengths_ang": {"H": [1.49], "Si": [2.35], "Ge": [2.39, 2.44]}, "height_over_the_clean_face's_outermost_heavy_atom_ang": -0.1, "binding_energy_eV": {"r²SCAN": 104.14, "HSE06": 104.18, "PBEsol": 104.22}, "shifts": [{"from": "the substrate's own line", "eV": {"r²SCAN": 0.19, "HSE06": 0.18, "PBEsol": 0.14}, "initial-state_part_in_r²SCAN_eV": -0.07, "final-state_part_in_r²SCAN_eV": 0.26}], "in_r²SCAN": {"bader_charge_without_and_with_the_hole_e": [0.84, -0.29], "correction_for_the_hole's_images_already_included_eV": 2.25}}, {"line": "Si 2p3/2", "atom": "Si6", "which_is": "Si bonded to H, 2 Si and Ge", "atoms_like_it_with_itself": 1, "bond_lengths_ang": {"H": [1.49], "Si": [2.35, 2.36], "Ge": [2.46]}, "height_over_the_clean_face's_outermost_heavy_atom_ang": -0.1, "binding_energy_eV": {"r²SCAN": 104.13, "HSE06": 104.18, "PBEsol": 104.21}, "shifts": [{"from": "the substrate's own line", "eV": {"r²SCAN": 0.18, "HSE06": 0.18, "PBEsol": 0.13}, "initial-state_part_in_r²SCAN_eV": -0.11, "final-state_part_in_r²SCAN_eV": 0.29}], "in_r²SCAN": {"bader_charge_without_and_with_the_hole_e": [0.71, -0.53], "correction_for_the_hole's_images_already_included_eV": 2.25}}, {"line": "Ge 3d5/2", "atom": "Ge7", "which_is": "Ge bonded to Si and 3 Ge", "atoms_like_it_with_itself": 3, "bond_lengths_ang": {"Si": [2.39], "Ge": [2.43, 2.44, 2.46]}, "height_over_the_clean_face's_outermost_heavy_atom_ang": -1.2, "binding_energy_eV": {"r²SCAN": 33.63, "HSE06": 33.69, "PBEsol": 33.69}, "shifts": [{"from": "the substrate's own line", "eV": {"r²SCAN": 0.0, "HSE06": 0.01, "PBEsol": 0.01}, "initial-state_part_in_r²SCAN_eV": -0.04, "final-state_part_in_r²SCAN_eV": 0.04}], "in_r²SCAN": {"bader_charge_without_and_with_the_hole_e": [-0.13, -0.58], "correction_for_the_hole's_images_already_included_eV": 2.19}}, {"line": "Si 2p3/2", "atom": "Si8", "which_is": "Si bonded to Si and 3 Ge", "atoms_like_it_with_itself": 1, "bond_lengths_ang": {"Si": [2.35], "Ge": [2.38, 2.4, 2.41]}, "height_over_the_clean_face's_outermost_heavy_atom_ang": -1.3, "binding_energy_eV": {"r²SCAN": 103.95, "HSE06": 103.99, "PBEsol": 104.08}, "shifts": [{"from": "the substrate's own line", "eV": {"r²SCAN": -0.01, "HSE06": -0.01, "PBEsol": 0.0}, "initial-state_part_in_r²SCAN_eV": -0.05, "final-state_part_in_r²SCAN_eV": 0.04}], "in_r²SCAN": {"bader_charge_without_and_with_the_hole_e": [0.28, -0.82], "correction_for_the_hole's_images_already_included_eV": 2.19}}], "agreement_of_the_functionals": {"shifts_whose_sign_they_agree_on": 6, "shifts_whose_sign_they_disagree_on": 0, "other_shifts_within_0.1_eV_of_zero_in_one_or_more": 2, "their_mean_span": "0.03 eV, or 19% of the shifts' mean size"}, "structure": {"about": "In Å, with z along the outward normal. The atoms with lines are numbered, and the slab's nearest atoms follow.", "cell_ang": [[11.067, 0.0, 0.0], [0.0, 11.067, 0.0], [0.0, 0.0, 21.0]], "atoms": ["Ge1 0.00 0.00 0.00", "Si2 2.75 2.73 -0.03", "Ge3 5.55 5.56 -0.04", "Ge4 1.02 -6.60 -0.04", "Si5 -2.79 -2.86 -0.05", "Si6 3.80 -3.79 -0.09", "Ge7 -0.95 -1.88 -1.23", "Si8 2.00 -4.78 -1.25", "H -2.44 -3.28 1.34", "H 3.09 2.34 1.37", "H 3.45 -3.38 1.30", "H 0.60 -6.24 1.39", "H 0.41 -0.34 1.44", "H 5.95 5.21 1.41", "Si 7.37 6.45 -1.32", "Si 4.75 -2.03 -1.34", "Ge 3.27 -6.06 -2.80", "Ge 4.57 3.67 -1.24", "Ge 1.85 0.92 -1.31", "Ge 0.56 -3.33 -2.53", "Si -0.79 -7.55 -1.32", "Ge -2.24 -0.55 -2.80", "Ge -4.52 -1.14 -0.02", "Si -1.71 1.75 -0.05", "H -2.06 2.16 1.34", "H -4.95 -0.80 1.42", "Si 6.05 -3.33 -2.81"]}, "run_times": ["the ground state of a slab in VASP, in PBEsol and then r²SCAN, with its answer to a field (80 atoms): 729 s on 16 vCPUs (AMD EPYC).", "the ground state of a slab in VASP, in PBEsol and then r²SCAN and then HSE06 (80 atoms): 1,026 s on 16 vCPUs (AMD EPYC).", "a core hole of a slab in VASP, in PBEsol and then r²SCAN, 10 runs (80 atoms): 325 to 853 s each on 16 vCPUs (AMD EPYC).", "a core hole of a slab in VASP, in PBEsol and then r²SCAN and then HSE06, 10 runs (80 atoms): 899 to 1,281 s each on 16 vCPUs (AMD EPYC, Intel Xeon)."]}